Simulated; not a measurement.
{"formula": "LiSc3Cl8", "space_group": "R-3m", "property": "relaxed structure and formation energy", "method": {"name": "r²SCAN+rVV10", "program": "dft", "known_error": "On layered crystals in our tests, it missed measured formation enthalpies by 0.08 eV per atom and volumes by 1.9% on average. Its competing phases and elements may have used any of our builds. Put on one zero, their energies agreed within 0.13 meV per atom in nine of ten, but about one magnetic run in fifty ended in another state."}, "notes": ["The hull is built from a list of measured and predicted phases of these elements, in the same method. Most of those were relaxed by a learned potential and then loosely by DFT, which in a few left the potential's cell as it was.", "In our tests the cohesive energies of 22 transition metals missed by 0.4 eV per atom on average, and a compound carries its elements' errors in proportion.", "The states at the Fermi level are averaged over about 0.1 eV.", "A label such as Cl1 counts that element's sites, in the structure's order.", "The formation energy is relative to bcc Li, hcp Sc (ferromagnetic in r²SCAN+rVV10, unlike the real metal; the moments lower that metal by about 40 meV per Sc atom) and Cl₂ molecules.", "Without a U, r²SCAN+rVV10 can turn an insulating oxide or halide with moments into a metal.", "r²SCAN+rVV10 can give a metal moments that are too large, or that the real one lacks, and can choose the wrong order."], "caution": "Some of these results are doubtful; see the notes after them.", "values": {"formation_energy_eV_per_atom": -2.336, "energy_above_hull_meV_per_atom": 0, "cohesive_energy_eV_per_atom": 4.4, "band_gap_eV": 0.0, "states_at_fermi_level_per_eV_per_atom": 0.23, "unenhanced_sommerfeld_coefficient_mJ_per_K2_per_mol_of_atoms": 0.53, "density_g_per_cm3": 2.61, "volume_Å3_per_atom": 22.53, "magnetic_order": "antiferromagnetic", "kind_of_order_is_decided_in_this_method": false, "net_moment_μB_per_formula_unit": 0.0, "dimensions_of_bonding": 2, "is_polar": false, "nearest_neighbours_Å": {"Li–Cl": 2.53, "Sc–Cl": 2.54}, "neighbours": {"Li": "6 Cl at 2.53 Å [LiCl₆ octahedron]", "Sc": "6 Cl (4 at 2.54 and 2 at 2.58 Å) [ScCl₆ octahedron]", "Cl1": "3 Sc at 2.58 Å", "Cl2": "1 Li at 2.53 Å and 2 Sc at 2.54 Å"}, "shortest_distances_of_other_pairs_Å": {"Li–Sc": 3.63, "Sc–Sc": 3.63}, "lowest_mixture_of_other_formulas": [{"formula": "LiSc2Cl6", "space_group": "R3", "share_of_atoms": 0.75, "formation_energy_eV_per_atom": -2.352, "structure_is_from": "Alexandria"}, {"formula": "ScCl2", "space_group": "R3m", "share_of_atoms": 0.25, "formation_energy_eV_per_atom": -2.289, "structure_is_from": "Alexandria"}], "energy_above_that_mixture_meV_per_atom": 0}, "structure": {"cell": {"a": 7.253, "c": 17.809}, "sites": [["Li", "3a", 0, 0, 0], ["Sc", "9e", 0.5, 0, 0], ["Cl", "6c", 0, 0, 0.2489], ["Cl", "18h", 0.1662, 0.8338, 0.0801]], "relaxed_in": "r²SCAN+rVV10", "before_relaxation": {"source": "a calculated one from the Alexandria database", "space_group": "C2/m", "cell": {"a": 12.721, "b": 7.334, "c": 7.931, "beta": 123.19}, "sites": [["Li", "2a", 0, 0, 0], ["Sc", "2b", 0, 0.5, 0], ["Sc", "4e", 0.25, 0.25, 0], ["Cl", "4i", 0.2404, 0, 0.2157], ["Cl", "4i", 0.2558, 0, 0.7719], ["Cl", "8j", 0.0101, 0.2508, 0.7844]]}}, "notes_on_the_results": {"notes": ["DFT reaches this structure both by itself and after a learned potential has taken the relaxation's first steps. No distortion of lower symmetry was looked for, except any that an order of spins or orbitals brings, so the crystal may be unstable against one.", "The crystal's relaxation began in space group C2/m with 12 atoms in the primitive cell, and ended within 0.03 Å of the higher symmetry of space group R-3m.", "Through its 6 Cl, Li shares edges with 6 Sc. Through its 6 Cl, Sc shares edges with 2 Li and 4 Sc.", "The strongest bonds, judged by their lengths, form layers, and the shortest contact between those is Cl–Cl at 3.66 Å.", "Another structure of this formula, one from Alexandria in space group C2/m, is level with the crystal, and has nearly the same volume.", "The magnetic order is undecided, since the lowest states are too close to rank with confidence."]}, "run_times": {"relaxation_and_ground_state": ["The learned potential PET-MAD, first guess at the structure, which DFT may not use (12 atoms): 11 s on 4 vCPUs (AMD EPYC).", "r²SCAN+rVV10 single point, 3 runs (12 atoms): from 12 s (72 k-points, light settings) to 23 s (3×3×3 k-mesh, spin-polarised) on 4 vCPUs, summing to 55 s.", "r²SCAN+rVV10 single point, 14 runs (spin-polarised, light settings): from 5 s (12 atoms, 72 k-points) to 18 s (24 atoms, 32 k-points) on 16 vCPUs, summing to 2.3 min.", "r²SCAN+rVV10 relaxation, 8 runs: from 8 s (12 atoms, 60 k-points, spin-polarised, 2 steps) to 47 s (24 atoms, 192 k-points, spin-polarised, 2 steps) on 16 vCPUs, summing to 2.9 min.", "r²SCAN+rVV10 single point with band energies (24 atoms, 192 k-points, bands at 149 k-points, spin-polarised): 59 s on 16 vCPUs (AMD EPYC).", "Together these used 1.7 vCPU-hours."]}}